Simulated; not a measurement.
{"formula": "Fe2Pt9Zn", "space_group": "P4/mmm", "property": "magnetocrystalline anisotropy and orbital moments", "method": {"name": "r²SCAN with spin–orbit coupling, in the projected form, by second variation, summed by tetrahedra", "program": "dft", "known_error": "On 20 ferromagnetic metals in our tests, given their measured structures and orders, it had the measured easy direction for 16 and the anisotropy constant within a factor of two for 10, but another order can reverse its sign. r²SCAN has no unique form for spins that can tilt. On 60 random magnets with small cells, in the DFT code but with smearing, older PAW data and coarser k-meshes, the spin–orbit part in its multicollinear form, which we trust less, differed from the projected form's by a median of 21%, and had the other sign for 6. In the projected form, second variation came within 10% of self-consistent runs for 56 of the 58 of those that had both."}, "notes": ["In the calculated order, spins are opposed in half of the Fe–Fe pairs at 3.88 Å and in all at 3.95 Å. The real crystal's pattern can be another.", "With so heavy an element, second variation can be a third off a self-consistent result.", "The anisotropy is for 0 K, and includes the dipolar energy. We haven't tested the orbital moments against measurements.", "An element's sites are numbered as they come in the structure.", "The remaining notes are on the crystal's structure and ground state.", "r²SCAN can give a metal moments that are too large, or that the real one lacks, and can choose the wrong order."], "structure": {"cell": {"a": 3.883, "c": 11.678}, "sites": [["Fe", "2g", 0, 0, 0.3311], ["Pt", "1c", 0.5, 0.5, 0], ["Pt", "2e", 0, 0.5, 0.5], ["Pt", "2h", 0.5, 0.5, 0.3343], ["Pt", "4i", 0, 0.5, 0.1685], ["Zn", "1a", 0, 0, 0]], "relaxed_in": "r²SCAN", "starting_structure": "a calculated one from the Alexandria database"}, "values": {"anisotropy_constant_MJ_per_m3": 1.51, "anisotropy_energy_meV_per_magnetic_atom": 0.83, "easy_axis": "c", "hard_axis": "a", "direction_is_clear_of_the_k_point_error": true, "orbital_moments_μB": {"spins along c": {"Fe": 0.051, "Pt4": 0.014}, "spins along b": {"Fe": 0.06, "Pt4": 0.037}}}, "ground_state": {"method": "r²SCAN", "program": "dft", "energy_above_hull_meV_per_atom": 0, "magnetic_order": "antiferromagnetic"}, "notes_on_the_results": {"notes": ["Spin–orbit coupling is added to the collinear state by second variation. In r²SCAN the spin moments within atomic spheres are Fe ±3.59; Pt4 ±0.12 and 0.00 μB.", "The easiest direction is c. Spins along b cost 0.83 meV per magnetic atom more, and along a, the hardest, 1.05. The barrier between the first two is K = 1.51 MJ/m³, to within about 0.04 from the k-points and how they are summed. The order has less symmetry than the crystal, and this is for the domain whose spins are reversed by the shortest step along b and kept by that along a.", "In meV per magnetic atom, the energy along b less that along c is made of +0.77 from spin–orbit coupling in second variation with smearing, +0.04 from removing the smearing and +0.02 from the dipolar fields between the atoms (without a sample's shape). Half the change in each element's spin–orbit energy is Fe −0.12, Pt +0.65, Zn −0.01. That splits what two elements cause together equally between them, and would add up to the first part if second order were exact.", "Orbital moments are means over a site's atoms, projected on orthogonalised (Löwdin) atomic orbitals, in second variation, and positive where parallel to the atom's spin.", "The dipolar part is summed over the spin density of the run without spin–orbit coupling. It leaves out each atom's field on itself, taking an atom to be all the points that lie nearest to it.", "In its projected form, r²SCAN sees the spin density only along the direction that is being tested, so a tilt of the spins away from that direction has no exchange field.", "The finest k-mesh has 4,860 points. The directions' energies are summed on it by tetrahedra, which have no smearing but converge more slowly with the k-mesh. The density, the spin and orbital moments and the elements' shares have a Gaussian smearing of 0.1 eV. The PAW data and the cutoff, of 627 eV, are the defaults of the DFT code."]}, "run_times": {"this_property": ["r²SCAN single point (24 atoms, 180 k-points, spin-polarised): 70 s on 16 vCPUs (Intel Xeon).", "NumPy and SciPy, dipolar sum over the spin density: 14 s on 16 vCPUs (Intel Xeon).", "r²SCAN single point with force-theorem magnetic anisotropy, continued from the converged state, 2 runs (24 atoms, 180 k-points, spin-polarised): 11 min (1,440-point k-mesh for the non-self-consistent bands) and 27 min (4,860-point k-mesh for the non-self-consistent bands) on 16 vCPUs (Intel Xeon).", "Together these used 10 vCPU-hours."]}}